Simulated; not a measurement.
{"formula": "CsCmO2", "space_group": "P6_3/mmc", "property": "electric field gradients and quadrupole couplings", "method": {"name": "r²SCAN", "program": "dft", "known_error": "In our tests on 74 crystals, none a known magnet or with a U, 83 quadrupole couplings lay typically 10% from the measured ones, but small ones can be far off, and in four salts with nearly degenerate d orbitals Fe's Mössbauer splittings were mostly 1.6 to 3 times too large."}, "notes": ["The gradients are for atoms at rest. Vzz is the tensor's principal value of largest size. A coupling is the size of eQVzz/h, for the isotope's tabulated quadrupole moment Q (Stone, IAEA, INDC(NDS)-0833, 2021).", "Spin–orbit coupling is left out, which can move the gradients at and beside Cm. In our tests it moved some heavy elements' by next to nothing, and Bi's in Bi₂Se₃ by over half.", "The gradients are those of the magnetic state, whose order, uneven filling of the orbitals or slight distortion can give a site a gradient or an asymmetry that the structure's symmetry forbids. Where it makes a site's atoms differ, the largest is given. An NQR line leaves out the hyperfine field of that order, which would split it.", "The remaining notes are on the crystal's structure and ground state.", "Nearly all the compounds of Cm from which the hull is built are copies of like elements' compounds, so a missing competing phase is likelier than usual.", "A non-collinear magnetic order, of which none was calculated, may be lower.", "The gap in r²SCAN is typically 20 to 30% too narrow, by our tests.", "With spin–orbit coupling a gap in r²SCAN is usually too narrow, so it needn't be nearer the real one than the gap without.", "r²SCAN can choose the wrong magnetic order, or give one to a crystal that really has none."], "values": {"sites": {"Cs": {"Vzz_1e21_V_per_m2": -22.1, "asymmetry": 0.0, "isotope": "133Cs", "quadrupole_coupling_size_MHz": 1.83, "highest_NQR_line_MHz": 0.392}, "Cm": {"Vzz_1e21_V_per_m2": null}, "O": {"Vzz_1e21_V_per_m2": 0.033, "asymmetry": 0.4, "Vzz_axis": "along c", "isotope": "17O", "quadrupole_coupling_size_MHz": 0.021, "highest_NQR_line_MHz": 0.006}}}, "structure": {"cell": {"a": 3.646, "c": 13.744}, "sites": [["Cs", "2c", "1/3", "2/3", 0.25], ["Cm", "2a", 0, 0, 0], ["O", "4f", "1/3", "2/3", 0.5849]], "relaxed_in": "r²SCAN", "starting_structure": "a guess, made by putting other elements into another crystal's structure, with its cell estimated from like compounds, by learned potentials and a fit to DFT's volumes"}, "ground_state": {"method": "r²SCAN", "program": "dft", "energy_above_hull_meV_per_atom": 0, "magnetic_order": "antiferromagnetic"}, "notes_on_the_results": {"notes": ["In 10²¹ V/m², Vzz comes out as +47.1 (asymmetry 0.03) at Cm. That isn't given as a value, since the f shell may be partly filled, and this calculation can't be relied on for which of its orbitals are filled.", "By Löwdin's projections, O's p orbital along the axis of Vzz holds 1.64 electrons, and the two across it 1.64 each on average. These counts move charge from anions to cations, so they compare only between sites with like neighbours, and to about 0.03 electron. In our tests an imbalance of under 0.2 electron followed the gradient poorly."]}, "run_times": {"this_property": ["r²SCAN single point with electric field gradients (16 atoms, 216 k-points, spin-polarised): 49 s on 16 vCPUs (Intel Xeon).", "r²SCAN single point (16 atoms, 216 k-points, spin-polarised): 65 s on 16 vCPUs (Intel Xeon).", "Together these used 30 vCPU-minutes."]}}